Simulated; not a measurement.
{"formula": "Li13Sn5", "space_group": "P-3m1", "property": "plasma frequency and Fermi velocity", "method": {"name": "r²SCAN", "program": "The DFT code and BoltzTraP2 26.3.1", "known_error": "In our tests on 28 metals, its plasma frequencies missed the measured ones by 13% in the median and were mostly too high, most of all in the magnets Fe and FeSn, at 1.7 and 2.6 times the measured."}, "notes": ["BoltzTraP2 interpolated the bands from 216 irreducible k-points. The sums over the Fermi surface are at 300 K, without spin–orbit coupling. The plasma frequency is Drude's, unscreened. All electrons are taken to have one mean free path λ, which isn't calculated. Correlations that make electrons heavier are left out."], "values": {"plasma_frequency_eV": 3.93, "rms_fermi_velocity_1e5_m_per_s": 7.93, "resistivity_times_mean_free_path_1e-16_ohm_m2": 25.5, "lowest_plasma_frequency_eV": 2.82, "highest_plasma_frequency_eV": 4.38, "resistivity_times_mean_free_path_along_best_axis_1e-16_ohm_m2": 20.9, "resistivity_times_mean_free_path_along_worst_axis_1e-16_ohm_m2": 45.3}, "structure": {"cell": {"a": 4.684, "c": 17.044}, "sites": [["Li", "1a", 0, 0, 0], ["Li", "2c", 0, 0, 0.1723], ["Li", "2c", 0, 0, 0.337], ["Li", "2d", "1/3", "2/3", 0.0534], ["Li", "2d", "1/3", "2/3", 0.2171], ["Li", "2d", "1/3", "2/3", 0.3891], ["Li", "2d", "1/3", "2/3", 0.5541], ["Sn", "1b", 0, 0, 0.5], ["Sn", "2d", "1/3", "2/3", 0.7226], ["Sn", "2d", "1/3", "2/3", 0.8913]], "relaxed_in": "r²SCAN", "starting_structure": "a measured one from the Crystallography Open Database"}, "ground_state": {"method": "r²SCAN", "program": "dft", "energy_above_hull_meV_per_atom": 0, "magnetic_order": "none"}, "notes_on_the_results": {"notes": ["The plasma frequency is 4.38 eV in the ab plane and 2.82 along c, with a root mean square of 3.93. On their own k-mesh, these sums have 0.17 states per eV and atom at the Fermi level.", "The resistivity times λ is 20.9 × 10⁻¹⁶ Ω m² in the ab plane and 45.3 along c, with a harmonic mean of 25.5."]}, "run_times": {"this_property": ["r²SCAN single point with band energies, 5 runs (18 atoms, 225 k-points): from 7 s (bands at 36 k-points) to 18 s (bands at 320 k-points) on 16 vCPUs (AMD EPYC), summing to 72 s.", "BoltzTraP2, band interpolation and Boltzmann transport, 3 runs (18 atoms, 10 bands): from 4 s (216 irreducible k-points) to 5 s (88 irreducible k-points) on 4 vCPUs (AMD EPYC), summing to 14 s.", "Together these used 20 vCPU-minutes."]}}